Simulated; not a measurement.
{"series": "Guests making the same hops into vacancies of amorphous Ru₅₀Zr₅₀, in which only the guest changes", "guest": "V", "host": "amorphous Ru₅₀Zr₅₀", "what": "One V atom on a site of Ru or Zr, hopping into a vacancy of that site's element beside it. A real glass needn't diffuse by vacancies, which can close up, above all when it's warm.", "method": "Plane-wave PAW DFT in our DFT code, in neutral cells at the host's own lattice, with a Gaussian smearing of 0.1 eV and no vibrational terms. r²SCAN relaxed the atoms to about 0.025 eV/Å, and ran climbing-image elastic bands to 0.06, at the one k-point (¼, ¼, ¼) and without the program's default test that a top has only one unstable direction. Its energies are single points with a search for lower electronic states, on a shifted 2×2×2 mesh, with a smooth cutoff centred on 510 eV, and are extrapolated to no smearing. PBEsol and RPBE have the same structures, scaled to the host's volume in that functional, with no relaxation or search of their own, so a very low barrier can come out negative. They start from r²SCAN's state, or for a foreign guest from V to Ni afresh, with a moment on it.", "search": "The learned potential PET-MAD-S 1.6 tried 24 random vacancies, each with up to three of its nearest like atoms. 14 stayed open at both ends of a hop with a barrier, and each took its easiest such hop. r²SCAN ran 12 of them for the host's own atom, and these are among those that it confirmed. So they aren't a fair sample of all its sites, and probably favour that atom over a guest. A guest starts from that atom's band. The potential also relaxed three bowed paths for it, and r²SCAN ran the lowest that went another way, if that was about as low. Other neighbours' hops, and the vacancy's way back round the guest, weren't tried.", "definitions": "The substitution energy is that of exchanging a host atom for the guest, with both elements as reservoirs. It and the binding count from any lower state to which the host relaxed once its atom was put back (host_settled_by_eV). A vacancy's formation energy is against its own element too. The binding is positive where the guest makes the vacancy cheaper to form. The barrier is the path's top over its start. The activation over the host's own atom is the guest's barrier, less that atom's on the same hop and less the binding. An element's reference is its crystal, relaxed in each functional: body-centred cubic V; hexagonal close-packed Ru; hexagonal close-packed Zr. A rate is (kT/h) exp(−barrier/kT), with that prefactor assumed, for a guest that is already at the start. It ignores the hop back, and so is no rate of diffusion. Neighbours lie within 0.45 Å of the sum of the two covalent radii. Charges and volumes are Bader's, and are null where the program warned of unstable basins at or beside the guest, and for Be, whose charges proved erratic. Moments are Hirshfeld's, and in a host that is otherwise no magnet a small one on the cell alone may be an artefact. atoms_near lists those within 3.6 Å of the guest, by their x, y and z from it in Å. band is at the one k-point, and gives each image's distance of the guest from its start in Å, and its energy in eV. Of the other bands, an unfinished one was usually stopped as too high, so its top is no saddle, and one to no well ends under 0.05 eV below its top. band's_warnings are the program's own codes. estimated_change_at_a_relaxed_volume_eV comes from the pressures and the bulk modulus, and isn't included in any value.", "lab_check": "This missed its check. In 14 cases in glasses of metals alone, changes between guests in the main method's mean activation over the host's own atom were set against those in measured activation energies of diffusion (Hahn et al., 1987; Dörner and Mehrer, 1991; Sharma et al., 1994; Faupel et al., 2003). They were off by a mean of 0.28 eV, or 99% of their measured size, and 3 of the 6 over 0.3 eV had the right sign. No barrier, binding, substitution energy or vacancy's energy was checked by itself.", "known_errors": "Sites differ, and one guest's barriers in one host scatter by a median 60% of their mean. A missed path leaves a barrier too high. Twice as many bowed paths from another seed moved 48 barriers by a mean of 0.000 eV (0.0% of their mean size). Going from the one k-point to the mesh moved 1309 barriers of voids and vacancies by a mean of 0.05 eV (5% of their mean size), and a 3×3×3 mesh then moved 16 voids' barriers by a mean of 0.02 eV (1% of their mean size). VASP's r²SCAN, on the same structures, differed from 23 barriers by a mean of 0.005 eV (0.5% of their mean size). The test of a top's order left 13 voids' barriers unchanged, 12 of them in metallic glasses. Three more, in trial cells of nitrides, gave no comparison, as the repeat found a lower start. No larger cell was tried.", "the_host": {"cells": "3 periodic cells with no surface, chosen from four or five for a low energy and no strong Bragg peak, though so small a cell can be partly ordered or demixed. Learned potentials quenched them from the melt (NEP89, under 1 GPa, at about 7 and 30 K/ps; PET-MAD-S 1.6 at about 50 K/ps). The learned PET-MAD-S 1.6 annealed each briefly and kept whichever of 570 or more local disturbances, swaps of unlike atoms among them, lowered it, and r²SCAN relaxed it to about zero stress. Such a glass can still settle further, and a deposited film can be more porous, less pure or crystalline.", "atoms_in_a_cell": {"Ru": 50, "Zr": 50}, "in_r²SCAN_without_spin": {"density_g_cm3": 8.82, "one_cell's_rough_bulk_modulus_GPa": 170, "states_at_the_Fermi_level_per_eV_and_atom": 0.71}}, "over_the_hops": {"on_Ru_sites": {"substitution_energy_eV": {"count": 3, "mean": {"r²SCAN": 0.85, "PBEsol": 0.87, "RPBE": 0.83}, "r²SCAN's_range": [0.17, 1.25], "r²SCAN's_standard_error": 0.34, "methods'_agreement_beyond_0.05_eV": {"on_each_member's_sign": {"agree": 3, "disagree": 0}, "on_each_pair's_order": {"agree": 2, "disagree": 0, "too_close_to_tell": 1}}}, "binding_to_the_vacancy_eV": {"count": 3, "mean": {"r²SCAN": -0.24, "PBEsol": -0.31, "RPBE": -0.28}, "r²SCAN's_range": [-0.36, -0.01], "r²SCAN's_standard_error": 0.11, "methods'_agreement_beyond_0.05_eV": {"on_each_member's_sign": {"agree": 2, "disagree": 0, "too_close_to_tell": 1}, "on_each_pair's_order": {"agree": 2, "disagree": 0, "too_close_to_tell": 1}}}, "barrier_eV": {"count": 3, "mean": {"r²SCAN": 1.13, "PBEsol": 1.33, "RPBE": 1.19}, "r²SCAN's_range": [0.75, 1.86], "r²SCAN's_standard_error": 0.36, "methods'_agreement_beyond_0.05_eV": {"on_each_member's_sign": {"agree": 3, "disagree": 0}, "on_each_pair's_order": {"agree": 2, "disagree": 0, "too_close_to_tell": 1}}}, "activation_over_the_host's_own_atom_eV": {"count": 3, "mean": {"r²SCAN": 0.37, "PBEsol": 0.61, "RPBE": 0.52}, "r²SCAN's_range": [0.1, 0.6], "r²SCAN's_standard_error": 0.15, "methods'_agreement_beyond_0.05_eV": {"on_each_member's_sign": {"agree": 3, "disagree": 0}, "on_each_pair's_order": {"agree": 3, "disagree": 0}}}}, "on_Zr_sites": {"substitution_energy_eV": {"count": 1, "mean": {"r²SCAN": 1.16, "PBEsol": 1.22, "RPBE": 1.12}, "methods'_agreement_beyond_0.05_eV": {"on_each_member's_sign": {"agree": 1, "disagree": 0}}}, "binding_to_the_vacancy_eV": {"count": 1, "mean": {"r²SCAN": -0.25, "PBEsol": -0.21, "RPBE": -0.2}, "methods'_agreement_beyond_0.05_eV": {"on_each_member's_sign": {"agree": 1, "disagree": 0}}}, "barrier_eV": {"count": 1, "mean": {"r²SCAN": 0.46, "PBEsol": 0.45, "RPBE": 0.47}, "methods'_agreement_beyond_0.05_eV": {"on_each_member's_sign": {"agree": 1, "disagree": 0}}}, "activation_over_the_host's_own_atom_eV": {"count": 1, "mean": {"r²SCAN": 0.36, "PBEsol": 0.35, "RPBE": 0.34}, "methods'_agreement_beyond_0.05_eV": {"on_each_member's_sign": {"agree": 1, "disagree": 0}}}}}, "hops": [{"hop": 1, "cell": 1, "between_sites_of": "Ru", "doubts": ["Some of these results are doubtful; see the notes after them."], "barrier_eV": {"r²SCAN": 0.79, "PBEsol": 1.09, "RPBE": 0.88}, "end_over_start_eV": {"r²SCAN": 0.77, "PBEsol": 0.85, "RPBE": 0.75}, "substitution_energy_eV": {"r²SCAN": 0.17, "PBEsol": 0.18, "RPBE": 0.17}, "binding_to_the_vacancy_eV": {"r²SCAN": -0.34, "PBEsol": -0.29, "RPBE": -0.33}, "activation_over_the_host's_own_atom_eV": {"r²SCAN": 0.6, "PBEsol": 0.81, "RPBE": 0.71}, "barrier_of_the_host's_own_atom_eV": {"r²SCAN": 0.53, "PBEsol": 0.56, "RPBE": 0.5}, "vacancy's_formation_energy_with_no_guest_eV": {"r²SCAN": 1.42, "PBEsol": 1.46, "RPBE": 1.37}, "log10_of_the_hop's_rate_per_s": {"100 °C": {"r²SCAN": 2.2, "PBEsol": -1.8, "RPBE": 0.9, "spread": 4.0}, "400 °C": {"r²SCAN": 7.2, "PBEsol": 5.0, "RPBE": 6.5, "spread": 2.2}}, "in_r²SCAN": {"with_no_vacancy": {"distance_from_the_site_Å": 0.4, "neighbours": {"Ru": {"count": 4, "shortest_Å": 2.4, "mean_Å": 2.55}, "Zr": {"count": 7, "shortest_Å": 2.93, "mean_Å": 3.12}}, "charge_e": 0.62, "volume_Å³": 13.6, "moment_μB": 0.7, "cell's_moment_μB": 0.4, "moment's_size_in_each_method_μB": {"r²SCAN": 0.7, "PBEsol": 0.0, "RPBE": 0.0}}, "at_the_start": {"neighbours": {"Ru": {"count": 4, "shortest_Å": 2.45, "mean_Å": 2.69}, "Zr": {"count": 8, "shortest_Å": 2.79, "mean_Å": 3.15}}, "charge_e": 0.39, "volume_Å³": 15.5, "moment_μB": 1.5, "cell's_moment_μB": 1.4, "moment's_size_in_each_method_μB": {"r²SCAN": 1.5, "PBEsol": 0.6, "RPBE": 1.0}, "atoms_near": "Ru 1.80 -1.24 1.09; Ru -2.33 -0.80 -0.32; Zr -0.82 -2.24 1.45; Ru -1.88 1.69 -1.20; Zr 1.03 2.09 -1.58; Ru 0.01 -0.24 3.03; Zr 1.70 1.76 1.89; Zr -2.38 0.52 2.03; Zr -1.00 -0.30 -3.03; Zr -0.45 -2.84 -1.54; Zr -1.06 3.17 0.70; Zr 2.63 -1.68 -1.42"}, "at_the_top": {"neighbours": {"Ru": {"count": 3, "shortest_Å": 2.8, "mean_Å": 2.93}, "Zr": {"count": 7, "shortest_Å": 2.79, "mean_Å": 3.02}}, "charge_e": 0.05, "volume_Å³": 18.4, "moment_μB": 2.5, "cell's_moment_μB": 3.1, "moment's_size_in_each_method_μB": {"r²SCAN": 2.5, "PBEsol": 1.9, "RPBE": 2.2}, "atoms_near": "Zr 0.89 -2.60 -0.48; Ru 0.01 -1.88 2.07; Zr -1.38 2.49 -0.18; Ru 0.76 2.35 -1.55; Zr -1.00 0.84 2.64; Zr 0.26 -0.01 -2.94; Ru 0.62 2.66 1.46; Zr 2.18 -0.14 2.24; Zr 3.02 -0.22 -1.01; Zr -2.73 -0.49 -1.71"}, "moving_most_across_the_top": "the guest", "at_the_end": {"neighbours": {"Ru": {"count": 3, "shortest_Å": 2.37, "mean_Å": 2.4}, "Zr": {"count": 7, "shortest_Å": 2.71, "mean_Å": 3.05}}, "charge_e": 0.03, "volume_Å³": 16.1, "moment_μB": 0.0}, "jump_Å": 3.57, "neighbours_left_behind": 9, "other_atoms_that_moved_over_1_Å": ["Zr 1.1"], "band": [[0.0, 0.0], [0.1, 0.07], [0.2, 0.14], [0.8, 0.48], [1.7, 1.04], [2.4], [3.1, 0.91], [3.3, 0.96], [3.5, 0.88], [3.6, 0.84]], "other_bands'_tops_eV": ["1.10"], "moved_with_spin": true, "rise_in_the_cell's_pressure_from_start_to_top_GPa": -0.11, "estimated_change_at_a_relaxed_volume_eV": {"barrier": 0.0}}, "notes_on_the_results": {"doubts": ["The end lies under 0.05 eV below the top, on the band or in the single points, so the guest may fall straight back."]}}, {"hop": 2, "cell": 1, "between_sites_of": "Ru", "doubts": ["Some of these results are doubtful; see the notes after them."], "barrier_eV": {"r²SCAN": 0.75, "PBEsol": 0.79, "RPBE": 0.72}, "end_over_start_eV": {"r²SCAN": 0.71, "PBEsol": 0.66, "RPBE": 0.64}, "substitution_energy_eV": {"r²SCAN": 1.13, "PBEsol": 1.23, "RPBE": 1.17}, "binding_to_the_vacancy_eV": {"r²SCAN": -0.36, "PBEsol": -0.63, "RPBE": -0.5}, "activation_over_the_host's_own_atom_eV": {"r²SCAN": 0.1, "PBEsol": 0.4, "RPBE": 0.26}, "barrier_of_the_host's_own_atom_eV": {"r²SCAN": 1.02, "PBEsol": 1.01}, "vacancy's_formation_energy_with_no_guest_eV": {"r²SCAN": 0.53, "PBEsol": 0.53, "RPBE": 0.5}, "log10_of_the_hop's_rate_per_s": {"100 °C": {"r²SCAN": 2.8, "PBEsol": 2.3, "RPBE": 3.2, "spread": 0.9}, "400 °C": {"r²SCAN": 7.5, "PBEsol": 7.3, "RPBE": 7.8, "spread": 0.5}}, "in_r²SCAN": {"with_no_vacancy": {"distance_from_the_site_Å": 0.2, "neighbours": {"Ru": {"count": 4, "shortest_Å": 2.31, "mean_Å": 2.89}, "Zr": {"count": 7, "shortest_Å": 2.73, "mean_Å": 2.92}}, "charge_e": 0.2, "volume_Å³": 15.2, "moment_μB": 1.9, "cell's_moment_μB": 2.4, "moment's_size_in_each_method_μB": {"r²SCAN": 1.9, "PBEsol": 1.0, "RPBE": 1.4}}, "at_the_start": {"neighbours": {"Ru": {"count": 2, "shortest_Å": 2.95, "mean_Å": 2.99}, "Zr": {"count": 7, "shortest_Å": 2.73, "mean_Å": 2.9}}, "charge_e": -0.3, "volume_Å³": 20.2, "moment_μB": 2.7, "cell's_moment_μB": 4.0, "moment's_size_in_each_method_μB": {"r²SCAN": 2.7, "PBEsol": 2.2, "RPBE": 2.5}, "atoms_near": "Zr -0.39 -2.59 0.76; Zr 2.10 1.92 -0.05; Zr 1.36 -0.64 -2.44; Zr -2.53 -0.46 -1.32; Zr -1.35 0.29 2.57; Ru 2.35 -1.76 -0.22; Zr 1.98 -0.74 2.15; Ru 0.76 2.05 2.09; Zr -1.50 2.66 -0.06; Ru -2.88 -1.51 1.25; Ru 0.02 -3.00 -1.92"}, "at_the_top": {"neighbours": {"Ru": {"count": 2, "shortest_Å": 3.17, "mean_Å": 3.2}, "Zr": {"count": 7, "shortest_Å": 2.68, "mean_Å": 2.96}}, "charge_e": -0.3, "volume_Å³": 21.1, "moment_μB": 2.9, "cell's_moment_μB": 3.9, "moment's_size_in_each_method_μB": {"r²SCAN": 2.9, "PBEsol": 2.4, "RPBE": 2.7}, "atoms_near": "Zr -1.63 1.56 1.44; Zr 2.41 0.56 1.33; Zr 1.46 -2.16 -1.12; Zr -2.38 -1.76 -0.02; Zr 2.01 1.17 -1.87; Zr -1.20 0.02 -2.76; Ru 1.00 2.85 0.95; Ru -3.08 0.71 -0.60; Zr -0.51 3.15 -1.34; Ru 0.85 0.73 3.33"}, "moving_most_across_the_top": "the guest", "at_the_end": {"neighbours": {"Ru": {"count": 4, "shortest_Å": 3.03, "mean_Å": 3.17}, "Zr": {"count": 7, "shortest_Å": 2.69, "mean_Å": 2.86}}, "charge_e": -0.29, "volume_Å³": 19.5, "moment_μB": 2.6, "cell's_moment_μB": 3.6, "moment's_size_in_each_method_μB": {"r²SCAN": 2.6, "PBEsol": 2.1, "RPBE": 2.3}}, "jump_Å": 2.71, "neighbours_left_behind": 5, "other_atoms_that_moved_over_1_Å": [], "band": [[0.0, 0.0], [0.4, 0.18], [1.2, 0.59], [1.9, 0.74], [2.2, 0.72], [2.5, 0.65], [2.7, 0.6]], "moved_with_spin": true, "rise_in_the_cell's_pressure_from_start_to_top_GPa": 0.08, "estimated_change_at_a_relaxed_volume_eV": {"barrier": 0.0}}, "notes_on_the_results": {"doubts": ["The end lies under 0.05 eV below the top, on the band or in the single points, so the guest may fall straight back."]}}, {"hop": 3, "cell": 2, "between_sites_of": "Zr", "barrier_eV": {"r²SCAN": 0.46, "PBEsol": 0.45, "RPBE": 0.47}, "end_over_start_eV": {"r²SCAN": -0.24, "PBEsol": -0.29, "RPBE": -0.21}, "substitution_energy_eV": {"r²SCAN": 1.16, "PBEsol": 1.22, "RPBE": 1.12}, "binding_to_the_vacancy_eV": {"r²SCAN": -0.25, "PBEsol": -0.21, "RPBE": -0.2}, "activation_over_the_host's_own_atom_eV": {"r²SCAN": 0.36, "PBEsol": 0.35, "RPBE": 0.34}, "barrier_of_the_host's_own_atom_eV": {"r²SCAN": 0.35, "PBEsol": 0.32, "RPBE": 0.33}, "vacancy's_formation_energy_with_no_guest_eV": {"r²SCAN": 3.12, "PBEsol": 3.28, "RPBE": 2.94}, "log10_of_the_hop's_rate_per_s": {"100 °C": {"r²SCAN": 6.7, "PBEsol": 6.8, "RPBE": 6.5, "spread": 0.3}, "400 °C": {"r²SCAN": 9.7, "PBEsol": 9.7, "RPBE": 9.6, "spread": 0.1}}, "in_r²SCAN": {"with_no_vacancy": {"distance_from_the_site_Å": 0.1, "neighbours": {"Ru": {"count": 7, "shortest_Å": 2.26, "mean_Å": 2.79}, "Zr": {"count": 7, "shortest_Å": 3.04, "mean_Å": 3.3}}, "charge_e": 0.9, "volume_Å³": 12.1, "moment_μB": 0.2, "cell's_moment_μB": 0.1}, "at_the_start": {"neighbours": {"Ru": {"count": 7, "shortest_Å": 2.34, "mean_Å": 2.78}, "Zr": {"count": 6, "shortest_Å": 3.06, "mean_Å": 3.31}}, "volume_Å³": 12.2, "moment_μB": 0.0, "atoms_near": "Ru 0.64 -1.88 -1.23; Ru -2.49 -0.24 0.05; Ru 1.50 1.04 -1.80; Ru -1.45 2.12 0.73; Ru 2.87 0.87 0.37; Ru 1.69 -0.08 2.50; Zr -1.86 1.19 -2.12; Zr 2.29 -2.08 1.01; Zr 0.71 2.37 2.11; Zr 0.35 3.11 -0.95; Zr -1.47 -2.93 0.67; Ru -0.13 -0.41 -3.32; Ru 0.07 -2.21 2.73"}, "at_the_top": {"neighbours": {"Ru": {"count": 6, "shortest_Å": 2.33, "mean_Å": 2.74}, "Zr": {"count": 5, "shortest_Å": 3.0, "mean_Å": 3.32}}, "charge_e": 0.93, "volume_Å³": 13.0, "moment_μB": 1.2, "moment's_size_in_each_method_μB": {"r²SCAN": 1.2, "PBEsol": 0.0, "RPBE": 0.4}, "atoms_near": "Ru -2.13 -0.29 -0.91; Ru -1.03 2.31 -0.42; Ru 0.63 -2.06 1.45; Ru 2.35 0.13 1.31; Zr 1.16 2.57 1.01; Ru 0.39 0.16 3.09; Zr -0.93 -2.93 -0.59; Ru 1.03 -1.71 -2.46; Zr 2.76 -1.91 -0.25; Ru 3.12 1.08 -0.97; Zr -1.28 1.06 -3.09; Zr -1.56 1.85 2.65"}, "moving_most_across_the_top": "the guest", "at_the_end": {"neighbours": {"Ru": {"count": 8, "shortest_Å": 2.35, "mean_Å": 2.73}, "Zr": {"count": 5, "shortest_Å": 3.09, "mean_Å": 3.27}}, "charge_e": 1.0, "volume_Å³": 11.2, "moment_μB": 0.0}, "jump_Å": 2.91, "neighbours_left_behind": 8, "other_atoms_that_moved_over_1_Å": [], "band": [[0.0, 0.0], [0.3, -0.03], [0.6, 0.13], [1.3, 0.38], [2.0, 0.24], [2.8, -0.11], [2.9, -0.17]], "band's_warnings": ["neb_end_point"], "moved_with_spin": true, "rise_in_the_cell's_pressure_from_start_to_top_GPa": -0.1, "estimated_change_at_a_relaxed_volume_eV": {"barrier": -0.01}}}, {"hop": 4, "cell": 3, "between_sites_of": "Ru", "barrier_eV": {"r²SCAN": 1.86, "PBEsol": 2.12, "RPBE": 1.95}, "end_over_start_eV": {"r²SCAN": 1.05, "PBEsol": 1.08, "RPBE": 1.03}, "substitution_energy_eV": {"r²SCAN": 1.25, "PBEsol": 1.21, "RPBE": 1.15}, "binding_to_the_vacancy_eV": {"r²SCAN": -0.01, "PBEsol": 0.0, "RPBE": -0.01}, "activation_over_the_host's_own_atom_eV": {"r²SCAN": 0.41, "PBEsol": 0.63, "RPBE": 0.58}, "barrier_of_the_host's_own_atom_eV": {"r²SCAN": 1.46, "PBEsol": 1.49, "RPBE": 1.38}, "vacancy's_formation_energy_with_no_guest_eV": {"PBEsol": 0.85, "RPBE": 0.92}, "log10_of_the_hop's_rate_per_s": {"100 °C": {"r²SCAN": -12.2, "PBEsol": -15.7, "RPBE": -13.5, "spread": 3.5}, "400 °C": {"r²SCAN": -0.7, "PBEsol": -2.7, "RPBE": -1.5, "spread": 2.0}}, "in_r²SCAN": {"with_no_vacancy": {"distance_from_the_site_Å": 0.5, "neighbours": {"Ru": {"count": 3, "shortest_Å": 2.38, "mean_Å": 2.55}, "Zr": {"count": 8, "shortest_Å": 2.78, "mean_Å": 2.99}}, "charge_e": 0.06, "volume_Å³": 15.2, "moment_μB": 0.0}, "at_the_start": {"neighbours": {"Ru": {"count": 3, "shortest_Å": 2.34, "mean_Å": 2.7}, "Zr": {"count": 8, "shortest_Å": 2.8, "mean_Å": 2.97}}, "charge_e": -0.42, "volume_Å³": 17.8, "moment_μB": 0.0, "atoms_near": "Ru 0.60 2.22 0.46; Ru -2.00 1.22 0.16; Zr 2.25 0.37 1.63; Zr -2.23 -1.45 0.91; Zr 0.63 1.70 -2.16; Zr -1.74 -0.43 -2.30; Zr 0.85 -2.37 1.49; Zr 2.24 -1.10 -1.55; Zr -0.62 0.27 2.89; Ru 3.01 1.30 -0.95; Zr -0.42 -3.14 -1.60"}, "at_the_top": {"neighbours": {"Ru": {"count": 1, "shortest_Å": 3.16, "mean_Å": 3.16}, "Zr": {"count": 9, "shortest_Å": 2.6, "mean_Å": 3.13}}, "charge_e": -0.42, "volume_Å³": 21.0, "moment_μB": 2.6, "cell's_moment_μB": 2.8, "moment's_size_in_each_method_μB": {"r²SCAN": 2.6, "PBEsol": 1.8, "RPBE": 2.2}, "atoms_near": "Zr -1.50 -2.13 -0.04; Zr 2.64 0.31 -0.15; Zr -2.63 0.87 -0.66; Zr 0.01 2.84 -0.51; Zr 1.12 1.53 2.50; Ru 0.93 0.88 -2.89; Zr -1.29 -0.77 -3.06; Zr 0.19 -1.24 3.22; Ru 2.62 -1.56 1.71; Zr -2.64 -0.08 2.37"}, "moving_most_across_the_top": "the guest", "at_the_end": {"neighbours": {"Ru": {"count": 3, "shortest_Å": 2.34, "mean_Å": 2.84}, "Zr": {"count": 8, "shortest_Å": 2.69, "mean_Å": 3.06}}, "charge_e": -0.11, "volume_Å³": 18.6, "moment_μB": 1.7, "cell's_moment_μB": 1.7, "moment's_size_in_each_method_μB": {"r²SCAN": 1.7, "PBEsol": 0.0, "RPBE": 1.0}}, "jump_Å": 3.18, "neighbours_left_behind": 6, "other_atoms_that_moved_over_1_Å": ["Zr 1.3"], "band": [[0.0, 0.0], [0.1, 0.11], [0.2, 0.44], [0.7, 0.83], [1.3, 1.43], [2.1, 1.75], [2.9, 1.56], [3.2, 1.35], [3.2, 1.33], [3.2, 1.26], [3.2, 0.97]], "moved_with_spin": true, "rise_in_the_cell's_pressure_from_start_to_top_GPa": -0.06, "estimated_change_at_a_relaxed_volume_eV": {"barrier": 0.0}}, "notes_on_the_results": {"doubts": ["At the end, a host atom lies over 1 Å from its place in the hop of the host's own atom."]}}], "run_times": ["r²SCAN relaxations and elastic bands in our DFT code, for a hop into a vacancy, 5 runs (99 atoms): 54 to 288 s each on one H100.", "searches for lower electronic states, and single points in r²SCAN, PBEsol and RPBE, in our DFT code, 6 runs (99 to 100 atoms): 42 to 120 s each on one H200.", "a search for paths on the learned potential PET-MAD-S 1.6, 4 runs (99 atoms): 551 to 919 s each on 4 vCPUs (AMD EPYC, Intel Xeon).", "searches for lower electronic states, and single points in r²SCAN, PBEsol and RPBE, in our DFT code, 9 runs (99 to 100 atoms): 38 to 116 s each on one H100.", "r²SCAN relaxations in our DFT code, of a guest on the host's site, 4 runs (100 atoms): 689 to 1,087 s each on 8 vCPUs (AMD EPYC 9755, Intel Xeon 6975P-C).", "r²SCAN relaxations and elastic bands in our DFT code, for a hop into a vacancy, 3 runs (99 atoms): 30 to 33 s each on one H200.", "r²SCAN relaxation of an element's crystal in our DFT code, 3 runs (1 to 2 atoms): 10 to 12 s each on 8 vCPUs (AMD EPYC).", "PBEsol relaxation of an element's crystal in our DFT code, 3 runs (1 to 2 atoms): 8 to 9 s each on 8 vCPUs (AMD EPYC).", "RPBE relaxation of an element's crystal in our DFT code, 3 runs (1 to 2 atoms): 8 to 9 s each on 8 vCPUs (AMD EPYC)."]}